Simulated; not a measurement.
{"formula": "Tl2AuInBr6", "space_group": "P1", "property": "relaxed structure and formation energy", "method": {"name": "r²SCAN+rVV10", "program": "our DFT code"}, "notes": ["The values with spin–orbit coupling rest on a further run, with no atom moved. All the others leave it out. In our tests on six compounds, our DFT code and VASP differed by 0.01 eV per atom on average in the coupling's effect on the formation energy.", "The hull is built from a list of measured and predicted phases of these elements, in the same method. Most of those were relaxed by a learned potential and then loosely by DFT, which in a few left the potential's cell as it was.", "In our tests the cohesive energies of 22 transition metals missed by 0.4 eV per atom on average, and a compound carries its elements' errors in proportion.", "Without spin–orbit coupling, which lowers free atoms of Tl, Pb, Bi and Po, the cohesive energy is too high.", "A label such as Tl1 counts that element's sites, in the structure's order.", "The formation energy is relative to hcp Tl, fcc Au, fcc In and solid Br₂.", "Our list of phases has no other structure of this formula, so none was compared.", "In our tests on compounds of Rh, Ir, Pd, Pt or Au with oxygen or a halogen, the gap in r²SCAN+rVV10 was typically 30 to 50% narrower than HSE06's, which may itself be too wide."], "structure": {"cell": {"a": 7.535, "b": 7.428, "c": 7.564, "alpha": 59.45, "beta": 60.27, "gamma": 84.68}, "sites": [["Tl", "1a", 0, 0, 0], ["Tl", "1a", 0.3957, 0.481, 0.0914], ["Au", "1a", 0.2041, 0.728, 0.7704], ["In", "1a", 0.7211, 0.2336, 0.5382], ["Br", "1a", 0.0412, 0.0502, 0.4176], ["Br", "1a", 0.3966, 0.413, 0.5723], ["Br", "1a", 0.5458, 0.9666, 0.4709], ["Br", "1a", 0.5359, -0.0435, 0.998], ["Br", "1a", 0.8709, 0.4773, 0.0318], ["Br", "1a", 0.9387, 0.5314, 0.4817]], "relaxed_in": "r²SCAN+rVV10", "before_relaxation": {"source": "a calculated one from the Alexandria database", "space_group": "P1", "cell": {"a": 7.647, "b": 7.79, "c": 7.905, "alpha": 62.07, "beta": 61.96, "gamma": 89.74}, "sites": [["Tl", "1a", 0, 0, 0], ["Tl", "1a", 0.3953, 0.5307, 0.0841], ["Au", "1a", 0.1992, 0.7183, 0.7632], ["In", "1a", 0.7326, 0.2488, 0.5117], ["Br", "1a", 0.0458, 0.0943, 0.3839], ["Br", "1a", 0.4117, 0.3963, 0.5494], ["Br", "1a", 0.5431, 0.9509, 0.4766], ["Br", "1a", 0.569, 0.0069, 0.9494], ["Br", "1a", 0.8663, 0.4648, 0.0197], ["Br", "1a", 0.9601, 0.5658, 0.429]]}}, "values": {"formation_energy_eV_per_atom": -0.793, "energy_above_hull_meV_per_atom": 36, "cohesive_energy_eV_per_atom": 2.8, "band_gap_eV": 2.22, "gap_is_direct": false, "least_direct_gap_eV": 2.46, "density_g_per_cm3": 6.44, "volume_Å3_per_atom": 30.93, "magnetic_order": "none", "formation_energy_with_spin_orbit_eV_per_atom": -0.751, "band_gap_with_spin_orbit_eV": 2.14, "least_direct_gap_with_spin_orbit_eV": 2.37, "dimensions_of_bonding": 3, "is_polar": true, "nearest_neighbours_Å": {"Au–Br": 2.43, "In–Br": 2.59, "Tl–Au": 3.13}, "neighbours": {"Tl1 and Tl2": "1 Au at 3.13 Å and 5 Br at 3.24 to 3.55 Å [more Br from 3.68 Å]", "Au": "4 Br (2 at 2.43, 1 at 3.25 and 1 at 3.26 Å, the nearest two 172° apart) and 2 Tl at 3.13 Å [AuBr₄, all to one side, with angles of 87 to 172°]", "In": "6 Br at 2.59 to 2.87 Å [InBr₆ octahedron, uneven bonds, angles 75 to 102°]", "Br1 and Br2": "1 In at 2.64 Å, 2 Tl at 3.24 to 3.52 Å and 1 Au at 3.25 to 3.26 Å", "Br3 and Br5": "1 Au at 2.43 Å, 1 In at 2.85 to 2.87 Å (Au–Br–In 116 to 123°) and 1 Tl at 3.38 to 3.41 Å", "Br4": "1 In at 2.59 Å and 1 Tl at 3.39 Å (In–Br–Tl 107°)", "Br6": "1 In at 2.60 Å and 2 Tl at 3.37 and 3.39 Å"}, "lowest_mixture_of_other_formulas": [{"formula": "Tl3InBr6", "space_group": "P4_2/m", "share_of_atoms": 0.5, "formation_energy_eV_per_atom": -0.996, "structure_is_by_analogy": true}, {"formula": "TlAuBr3", "space_group": "P2_1/c", "share_of_atoms": 0.25, "formation_energy_eV_per_atom": -0.519, "structure_is_by_analogy": true}, {"formula": "InBr3", "space_group": "C2/m", "share_of_atoms": 0.2, "formation_energy_eV_per_atom": -1.007, "structure_is_from": "the Materials Project"}, {"formula": "Au", "share_of_atoms": 0.05}], "energy_above_that_mixture_meV_per_atom": 36}, "notes_on_the_results": {"notes": ["DFT reaches this structure both by itself and after a learned potential has taken the relaxation's first steps. No distortion of lower symmetry was looked for, except any that an order of spins or orbitals brings, so the crystal may be unstable against one.", "Through its 5 Br, Tl1 shares an edge with 1 In, and corners with 4 Tl (Tl–Br–Tl 86 to 113°), 3 Au and 3 In. Through its 5 Br, Tl2 shares edges with 2 In, and corners with 4 Tl (Tl–Br–Tl 86 to 113°), 3 Au and 1 In. Through its 4 Br, Au shares corners with 6 Tl and 4 In. Through its 6 Br, In shares edges with 3 Tl, and corners with 4 Tl and 4 Au.", "No moments survive from a start with parallel spins.", "The band gap is indirect, from a point near k = (0.31, 0.2, 0.01) to Γ. The least direct gap lies at Γ. Here k is in the reciprocal axes of the conventional cell."], "on_the_method": {"known_error": "On compounds with a large volume per atom in our tests, it missed measured formation enthalpies by 0.06 eV per atom and volumes by 1.7% on average. Its competing phases and elements may have used any of our builds. Put on one zero, their energies agreed within 0.13 meV per atom in nine of ten, but about one magnetic run in fifty ended in another state."}}, "run_times": {"relaxation_and_ground_state": ["The learned potential PET-MAD, first guess at the structure, which DFT may not use (10 atoms): 13 s on 4 vCPUs (AMD EPYC).", "Our DFT code, r²SCAN+rVV10 single point, 3 runs (10 atoms, 3×3×3 k-mesh): from 14 s to 32 s (spin-polarised) on 4 vCPUs (Intel Xeon), summing to 78 s.", "Our DFT code, r²SCAN+rVV10 relaxation, 4 runs (10 atoms): from 6 s (3×3×3 k-mesh, 7 steps) to 17 s (5×5×5 k-mesh, 2 steps) on 16 vCPUs, summing to 46 s.", "Our DFT code, r²SCAN+rVV10 single point with band energies (10 atoms, 3×3×3 k-mesh, bands at 155 k-points): 21 s on 16 vCPUs (Intel Xeon).", "Our DFT code, r²SCAN+rVV10 single point with band energies (10 atoms, 3×3×3 k-mesh, bands at 22 k-points): 27 s on 4 vCPUs (Intel Xeon).", "Our DFT code, r²SCAN+rVV10+SOC single point with band energies (10 atoms, 3×3×3 k-mesh, bands at 13 k-points): 19 s on 16 vCPUs (Intel Xeon).", "Together these used 31 vCPU-minutes."]}}